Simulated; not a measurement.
{"formula": "RbEuCl3", "space_group": "R3c", "property": "relaxed structure and formation energy", "method": {"name": "r²SCAN+rVV10", "program": "dft", "known_error": "On compounds with a large volume per atom in our tests, it missed measured formation enthalpies by 0.06 eV per atom and volumes by 1.7% on average."}, "notes": ["A learned potential took the relaxation's first steps, and DFT finished it. No distortion of lower symmetry was looked for, except any that an order of spins or orbitals brings, so the crystal may be unstable against one.", "The hull is built from a list of measured and predicted phases of these elements, in the same method. Most of those were relaxed by a learned potential and then loosely by DFT, which in a few left the potential's cell as it was.", "The formation energy is relative to bcc Rb, distorted bcc Eu (antiferromagnetic in r²SCAN+rVV10) and Cl₂ molecules.", "r²SCAN can make the volume of a compound of divalent Eu 5% too small.", "r²SCAN+rVV10 can choose the wrong magnetic order, or give one to a crystal that really has none."], "structure": {"cell": {"a": 7.804, "c": 18.766}, "sites": [["Rb", "6a", 0, 0, 0], ["Eu", "6a", 0, 0, 0.2323], ["Cl", "18b", 0.0855, 0.3473, 0.3072]], "relaxed_in": "r²SCAN+rVV10", "before_relaxation": {"source": "a calculated one from the Open Quantum Materials Database", "space_group": "R3c", "cell": {"a": 7.723, "c": 19.043}, "sites": [["Rb", "6a", 0, 0, 0], ["Eu", "6a", 0, 0, 0.2288], ["Cl", "18b", 0.093, 0.3425, 0.3067]]}}, "values": {"formation_energy_eV_per_atom": -2.583, "energy_above_hull_meV_per_atom": 53, "cohesive_energy_eV_per_atom": 4.02, "band_gap_eV": 1.01, "gap_is_direct": true, "least_direct_gap_eV": 1.01, "density_g_per_cm3": 3.46, "volume_Å3_per_atom": 33.0, "magnetic_order": "ferromagnetic", "kind_of_order_is_decided_in_this_method": true, "net_moment_μB_per_formula_unit": 7.0, "dimensions_of_bonding": 3, "is_polar": true, "nearest_neighbours_Å": {"Eu–Cl": 2.82, "Rb–Cl": 3.25}, "neighbours": {"Rb": "6 Cl (3 at 3.25 and 3 at 3.48 Å)", "Eu": "6 Cl (3 at 2.82 and 3 at 2.85 Å) [EuCl₆ octahedron, angles 87 to 97°]", "Cl": "2 Eu at 2.82 and 2.85 Å (151° apart) and 2 Rb at 3.25 and 3.48 Å"}, "lowest_mixture_of_other_formulas": [{"formula": "RbEu2Cl5", "space_group": "P2_1/c", "share_of_atoms": 0.8, "formation_energy_eV_per_atom": -2.725, "structure_is_from": "the Materials Project"}, {"formula": "RbCl", "space_group": "Pm-3m", "share_of_atoms": 0.2, "formation_energy_eV_per_atom": -2.282, "structure_is_from": "the Materials Project"}], "energy_above_that_mixture_meV_per_atom": 53}, "notes_on_the_results": {"notes": ["Another structure of this formula, one built by analogy with a form of RbSrCl₃, in space group Pnma, lies 15 meV per atom below the crystal. That structure has a formation energy of −2.598 eV per atom and 32.4 Å³ per atom, and is listed with 20 atoms in its primitive cell. On its own mesh of k-points, that structure's gap is 1.2 eV in r²SCAN+rVV10 (a full calculation may find another magnetic order, and a gap that differs by about 1 eV).", "The RbCl in the mixture lies 5 meV per atom below its usual form, which is in space group Fm-3m (COD 9009736).", "The band gap is direct, at Γ. Both edges of the gap belong to the majority spin. r²SCAN puts europium's filled 4f states too high, so the real gap may be much wider than r²SCAN's."]}, "run_times": {"relaxation_and_ground_state": ["The learned potential PET-OMat, first guess at the structure, which DFT may not use (10 atoms): 7 s on 4 vCPUs (Intel Xeon).", "r²SCAN+rVV10 single point, 4 runs (10 atoms, spin-polarised): from 41 s (3×3×3 k-mesh, light settings) to 82 s (3×3×3 k-mesh) on 4 vCPUs, summing to 3.8 min.", "r²SCAN+rVV10 single point, 7 runs (spin-polarised): from 30 s (20 atoms, 32 k-points, light settings) to 1.9 min (20 atoms, 64 k-points) on 16 vCPUs, summing to 6.0 min.", "r²SCAN+rVV10 relaxation (10 atoms, 3×3×3 k-mesh, spin-polarised, 5 steps): 65 s on 16 vCPUs (AMD EPYC).", "r²SCAN+rVV10 single point with band energies, 2 runs (10 atoms, 128 k-points, spin-polarised): 38 s (bands at 3 k-points) and 52 s (bands at 39 k-points) on 16 vCPUs (AMD EPYC).", "Together these used 2.6 vCPU-hours."]}}